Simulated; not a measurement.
{"formula": "Co2ZrSi", "space_group": "Cmcm", "property": "magnetic ground state among collinear orders", "method": {"name": "r²SCAN", "program": "dft", "known_error": "On insulators without a U in our tests, it told rightly whether a magnet has a net moment or is an antiferromagnet in 124 of 135, missed measured ordered moments by 0.4 μB on average, and gave an order to 9 of 22 that really have none. Its competing phases and elements may have used any of our builds. Put on one zero, their energies agreed within 0.13 meV per atom in nine of ten, but about one magnetic run in fifty ended in another state."}, "notes": ["The moments are spins alone, and a site's is that within a sphere whose radius is about 0.4 of its atom's shortest bond.", "r²SCAN puts the magnetic metals Cr, Fe and Co too low in energy beside many of their compounds, so one that has been made can seem unstable, most of all where that element is among its competing phases."], "caution": "Some of these results are doubtful; see the notes after them.", "values": {"magnetic_order": "antiferromagnetic", "kind_of_order_is_decided_in_this_method": true, "net_moment_μB_per_formula_unit": 0.0, "site_moments_μB": {"Co": [1.32, -1.32]}, "list_of_orders": [{"order": "the ground state's order (spins opposed in all of the Co–Co pairs at 2.75 Å, all at 2.77 Å and all at 2.91 Å)", "energy_meV_per_magnetic_atom": -111}, {"order": "spins opposed in all of the Co–Co pairs at 2.75 Å, all at 2.77 Å and none at 2.91 Å", "energy_meV_per_magnetic_atom": -93}, {"order": "spins opposed in all of the Co–Co pairs at 2.75 Å, none at 2.77 Å and none at 2.91 Å", "energy_meV_per_magnetic_atom": -58}, {"order": "spins opposed in none of the Co–Co pairs at 2.75 Å, all at 2.77 Å and none at 2.91 Å (1.0 μB on Co)", "energy_meV_per_magnetic_atom": -26}, {"order": "parallel spins", "energy_meV_per_magnetic_atom": 0}]}, "structure": {"cell": {"a": 3.255, "b": 9.954, "c": 6.83}, "sites": [["Co", "8f", 0, 0.1425, 0.049], ["Zr", "4c", 0, 0.4605, 0.25], ["Si", "4c", 0, 0.7363, 0.25]], "relaxed_in": "r²SCAN", "starting_structure": "a calculated one from the Alexandria database"}, "ground_state": {"method": "r²SCAN", "program": "dft", "energy_above_hull_meV_per_atom": 69}, "notes_on_the_results": {"notes": ["By their coarse meshes of k-points, the list's energies can be several meV off.", "Spins are opposed in all of the Co–Co pairs at 2.75 Å and in all at 2.77 Å.", "This is the lowest state found from 28 collinear starts. The list's distances and energies, per Co, are from rougher runs with fewer k-points, on one structure close to the final one. With the two compared states relaxed and with the full k-points, this state lies 101 meV per Co below parallel spins. The list leaves out further states, from −21 up.", "Parallel spins gain 10.9 meV per Co when they are relaxed from the opposed order's symmetrised structure and larger moments. That shifts atoms by up to 0.12 Å, and the gain includes any tilts or other moves that come with it. The comparison of the orders is with that state.", "Calculated moments can open a gap as narrow as this crystal's in one that is really a metal, as r²SCAN's do in TaSe₂, though a real gap may also be wider."]}}